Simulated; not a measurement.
{"formula": "Mn3TeO8", "space_group": "Cmc2_1", "property": "effective masses", "method": {"name": "r²SCAN+U without spin–orbit coupling or phonons, as the bare bands' conductivity masses, averaged over each edge's carriers at 300 K", "program": "The DFT code and BoltzTraP2 26.3.1"}, "notes": ["A carrier's mass is the harmonic mean over directions.", "The distance to the next band is the least at one k-point, among the states within 0.1 eV of the edge.", "The masses are averaged over magnetic domains.", "The moments are held in their order, which a real crystal may have lost at 300 K. Another order, even of nearly the same energy, can halve or double a heavy mass.", "These masses can depend strongly on the U, and with the same U two codes differed by a quarter in one of our tests. Real carriers in such a crystal may hop as small polarons, which are left out.", "The remaining notes are on the crystal's structure and ground state.", "In our tests on oxides, the gap in r²SCAN with a U missed measured ones by 0.5 eV on average, and was about as often too wide as too narrow.", "r²SCAN+U can choose the wrong magnetic order, or give one to a crystal that really has none.", "With a U, an order of the d orbitals can distort a crystal far more than it really does."], "caution": "Some of these results are doubtful; see the notes after them.", "structure": {"cell": {"a": 5.747, "b": 10.486, "c": 9.171}, "sites": [["Mn", "4a", 0, 0.1738, 0], ["Mn", "8b", 0.2478, 0.4219, 0.0044], ["Te", "4a", 0, 0.3168, 0.7262], ["O", "4a", 0, 0.0084, 0.9158], ["O", "4a", 0, 0.1616, 0.6133], ["O", "4a", 0, 0.3336, 0.0969], ["O", "4a", 0, 0.4654, 0.8603], ["O", "8b", 0.2161, 0.2423, 0.8668], ["O", "8b", 0.2441, 0.3952, 0.6174]], "relaxed_in": "r²SCAN+U (U = 1.7 eV on Mn)", "starting_structure": "a calculated one from the Alexandria database"}, "values": {"electron_mass_mₑ": 6.2, "electron_masses_by_direction_mₑ": {"along c": 4.5, "along b": 6.8, "along a": 8.6}, "electron_density_of_states_mass_mₑ": 7.5, "effective_density_of_conduction_states_at_300_K_per_cm3": 5.2e+20, "distance_to_the_next_conduction_band_of_its_spin_eV": 0.0, "hole_mass_mₑ": 5.7, "hole_masses_by_direction_mₑ": {"along b": 3.1, "along a": 7.5, "along c": 16}, "hole_density_of_states_mass_mₑ": 5.6, "effective_density_of_valence_states_at_300_K_per_cm3": 3.3e+20, "distance_to_the_next_valence_band_of_its_spin_eV": 0.0}, "ground_state": {"method": "r²SCAN+U", "program": "dft", "energy_above_hull_meV_per_atom": 67, "magnetic_order": "antiferromagnetic"}, "notes_on_the_results": {"notes": ["The gap of these bands, 1.41 eV, is well under HSE06's, 2.72, but HSE06 can overstate the gaps of such compounds, so either may be the nearer.", "The magnetic cell is twice as large as the crystal's primitive cell. That folds the bands, so the next band can be the same one, brought from another wavevector.", "The remaining notes are on the crystal's structure and ground state.", "The crystal's relaxation began in space group P6_3mc with 24 atoms in the primitive cell, and didn't keep that symmetry.", "Another structure of this formula, one from OQMD in space group P1, lies 38 meV per atom below the crystal."], "on_the_method": {"known_error": "We have no test on magnets or on bands as narrow as its electrons' and holes', whose masses depend strongly on the functional and the U, and whose real carriers often hop as small polarons."}}, "run_times": {"this_property": ["r²SCAN+U single point with band energies, 8 runs (48 atoms, 64 k-points, spin-polarised): from 57 s (bands at 1 k-point) to 5.8 min (bands at 160 k-points) on 16 vCPUs (AMD EPYC), summing to 33 min.", "BoltzTraP2, band interpolation and Boltzmann transport (48 atoms, 18 bands, 471 irreducible k-points): 6 s on 4 vCPUs (Intel Xeon).", "Together these used 8.7 vCPU-hours."]}}